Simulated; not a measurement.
{"formula": "NaMgIrO4", "space_group": "Imma", "property": "magnetic ground state among collinear orders", "method": {"name": "r²SCAN", "program": "dft", "known_error": "On insulators without a U in our tests, it told rightly whether a magnet has a net moment or is an antiferromagnet in 124 of 135, missed measured ordered moments by 0.4 μB on average, and gave an order to 9 of 22 that really have none. Its competing phases and elements may have used any of our builds. Put on one zero, their energies agreed within 0.13 meV per atom in nine of ten, but about one magnetic run in fifty ended in another state."}, "notes": ["The moments are spins alone, and a site's is that within a sphere whose radius is about 0.4 of its atom's shortest bond. That holds only a third to three quarters of a 4d or 5d ion's spin.", "A label such as O1 counts that element's sites, in the structure's order.", "The values with spin–orbit coupling rest on a further run, with no atom moved and the spins started along c. All the others leave it out.", "With spin–orbit coupling a gap in r²SCAN is usually too narrow, so it needn't be nearer the real one than the gap without.", "The magnetic orders were compared without spin–orbit coupling, which is strong on Ir, and can change which is lowest."], "caution": "Some of these results are doubtful; see the notes after them.", "structure": {"cell": {"a": 6.297, "b": 6.316, "c": 8.53}, "sites": [["Na", "4e", 0, 0.25, 0.6331], ["Mg", "4c", 0.25, 0.25, 0.25], ["Ir", "4a", 0, 0, 0], ["O", "8h", 0, 0.035, 0.2221], ["O", "8i", 0.2009, 0.25, 0.003]], "relaxed_in": "r²SCAN", "starting_structure": "a calculated one from the Alexandria database"}, "values": {"magnetic_order": "antiferromagnetic", "kind_of_order_is_decided_in_this_method": true, "net_moment_μB_per_formula_unit": 0.0, "site_moments_μB": {"Ir": [0.82, -0.82], "O1": [0.26, -0.26], "O2": [0.06, -0.06]}, "with_spin_orbit": {"sizes_of_spin_moments_μB": {"Ir": 0.79, "O": {"from": 0.05, "to": 0.26}}}, "without_it_on_the_same_k_points": {"sizes_of_spin_moments_μB": {"Ir": 0.82, "O": {"from": 0.06, "to": 0.26}}}, "list_of_orders": [{"order": "the ground state's order (spins opposed in none of the Ir–Ir pairs at 3.16 Å, all at 5.30 Å and none at 6.30 Å)", "energy_meV_per_magnetic_atom": -12.8}, {"order": "spins opposed in none of the Ir–Ir pairs at 3.16 Å, half at 5.30 Å and all at 6.30 Å", "energy_meV_per_magnetic_atom": -6.8}, {"order": "parallel spins", "energy_meV_per_magnetic_atom": 0}, {"order": "spins opposed in half of the Ir–Ir pairs at 3.16 Å, half at 5.30 Å and all at 6.30 Å", "energy_meV_per_magnetic_atom": 4.8}, {"order": "spins opposed in all of the Ir–Ir pairs at 3.16 Å, all at 5.30 Å and none at 6.30 Å", "energy_meV_per_magnetic_atom": 21}]}, "ground_state": {"method": "r²SCAN", "program": "dft", "energy_above_hull_meV_per_atom": 30}, "notes_on_the_results": {"notes": ["By their coarse meshes of k-points, the list's energies can be several meV off.", "Spins are parallel out to 3.16 Å, and opposed in all of the Ir–Ir pairs at 5.30 Å and in all at 6.17 Å. The spins form alternating (001) layers, 4.3 Å apart.", "This is the lowest state found from nine collinear starts. The list's distances and energies, per Ir, are from rougher runs with fewer k-points, on the structure relaxed from parallel spins. With the full k-points, and relaxed only where that promised a gain, this state lies 12.7 meV per Ir below parallel spins. Relaxing this order promised next to no gain, so its structure is the one to which the parallel start relaxed. The list leaves out further states, from +5.0 up.", "Without a U, the gap in r²SCAN of a compound with moments on an open d shell can be several times too narrow.", "By the formula's charges, its Ir has four 5d electrons, and in an octahedron spin–orbit coupling usually leaves such an ion with no moment (J = 0). So the real crystal may well have no moments on Ir, and no order of them. In our tests K₂OsBr₆ and Ba₂YIrO₆ kept their moments even with the coupling, though both are really non-magnetic (Warzanowski et al., doi:10.1103/PhysRevB.108.125120, 2023; and Hammerath et al., arXiv:1707.06027, 2017)."]}}